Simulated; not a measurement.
{"formula": "Sc3Mg2Hf2", "space_group": "Cmmm", "property": "optical response and colour of a metal", "method": {"name": "r²SCAN", "program": "dft", "known_error": "In our tests on 21 metals, its reflectance near 633 nm missed the measured one by 4 percentage points in the median, but by 19 to 28 in copper, TiN and AuAl₂, and in an earlier test by 38 in VN."}, "notes": ["The spectrum is that of independent particles, without local fields or spin–orbit coupling. The free electrons' damping isn't calculated, but taken as 0.1 eV. The transitions between bands are smeared by 0.1 eV, and their lifetimes, which would smooth peaks and dips, are left out.", "A reflectance is a flat surface's at normal incidence, and the colour is that of its mirror reflection in daylight. They and ε are means over polarisations. The film is free-standing and has that mean ε, and the sunlight is AM1.5G. The sphere is far smaller than the wavelength, and a value for a range is a mean over photon energy.", "The lowest plasmon is taken as the first energy at which ε₁ rises through zero with an ε₂ under 2, or under 5 if that zero is sharp. The strongest peak of energy loss can lie far higher. Over 8 eV ε₁ often grazes zero, so the plasmon can be many eV wide, and another zero could have counted. Its energy hasn't been tested against measurement."], "values": {"unscreened_plasma_energy_of_free_electrons_eV": 2.48, "least_unscreened_plasma_energy_over_polarisations_eV": 1.82, "polarisation_of_plasmon_and_onset": "along c", "lowest_plasmon_eV": 13.6, "interband_onset_eV": null, "reflectance_percent": {"450 nm": 55, "550 nm": 55, "633 nm": 57, "650 nm": 57}, "permittivity_at_633_nm": {"ε1": -2.5, "ε2": 22}, "interband_ε2": {"0.5 eV": 58, "0.75 eV": 41, "1 eV": 35, "1.25 eV": 30, "1.5 eV": 24, "2 eV": 21, "3 eV": 13, "5 eV": 6.3}, "plasmonic_quality_−ε1/ε2_at_633_nm": 0.11, "colour_CIELAB": {"L*": 79, "a*": 1, "b*": 0, "C*": 1}, "sunlight_absorbed_by_an_opaque_piece_percent": 42, "daylight_through_a_10_nm_film_percent": 23, "width_of_hyperbolic_range_eV": 0.0, "absorption_of_a_small_sphere_in_water_um2_per_um3": {"400 to 700 nm": 16, "700 to 1350 nm": 5.1}, "mean_interband_ε2_from_800_to_2500_nm": 36}, "structure": {"cell": {"a": 4.951, "b": 21.218, "c": 3.129}, "sites": [["Sc", "2a", 0, 0, 0], ["Sc", "4i", 0, 0.1523, 0], ["Mg", "4j", 0, 0.4268, 0.5], ["Hf", "4j", 0, 0.2794, 0.5]], "relaxed_in": "r²SCAN", "starting_structure": "a calculated one from the Alexandria database"}, "ground_state": {"method": "r²SCAN", "program": "dft", "energy_above_hull_meV_per_atom": 68, "magnetic_order": "none"}, "notes_on_the_results": {"notes": ["The free electrons' plasma energy is 2.48 eV (2.6 along a, 1.8 along b and 2.9 along c). The plasmon is given for light polarised along c, where the crystal conducts best. That polarisation's ε₁ first rises through zero at 0.43 eV, but with an ε₂ of 48 that is too damped to count as a plasmon. The lowest zero that is sharp, or has little loss, is the plasmon at 13.60 eV.", "For light polarised along c, the ε₂ of the transitions between bands is already over 1 at 0.3 eV, the lowest energy that is looked at, so no onset is given. A clear window, in which it stays under 1 just above the plasmon, is looked for only where the plasmon lies under 5 eV.", "At 633 nm, by axis, ε is 0.67 + 20i along a, −6.3 + 25i along b and −1.8 + 21i along c. Depending on the polarisation, it reflects 53% along a, 62% along b and 56% along c, a contrast of 9 points.", "The absorption of a small sphere of it in water has no strong, clear peak between 0.5 and 5 eV, but rises to 84 μm² per μm³ by 5 eV. The sphere's plasmon needs ε₁ near −3.5 and a small ε₂.", "From 0.3 eV, the lowest energy that is looked at, to 2.06 eV, ε₁ is negative for one polarisation and positive for another, and that is the widest of several such stretches. But to count as hyperbolic it has to be larger in size than ε₂ in both, and no such range is 0.05 eV wide. Within that stretch it comes nearest at 0.70 eV, where ε is −17 + 46i along a, 18 + 49i along b and 2.0 + 43i along c."]}, "run_times": {"this_property": ["r²SCAN single point with independent-particle optics (7 atoms, 378 k-points, 189-point k-mesh for the optics, 126 bands, k·p interpolation between the k-points): 82 s on 4 vCPUs (AMD EPYC)."]}}